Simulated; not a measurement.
{"series": "Responses to fields and strains: Al0.75Sc0.25N with 3 X on cation sites and 1 cation vacancy, in a cell of 48 formula units, as a film at -2% strain", "what_changes": "the element X", "about": "These values are gathered from the members' own records, and the series may have further members that aren't given here. A pair of members is compared in the methods that have both. The methods disagree on it if two put it in opposite orders, each by more than any stated margin, and it's otherwise too close to tell if one is within that margin. Signs are counted likewise. A percentage is null where the mean size is within the margin. Agreement between methods doesn't show that they're right.", "quantities": [{"quantity": "the wurtzite phase's static permittivity along c", "methods_and_checks": ["DFT, for one domain at 0 K, from structures that the learned potential PET-MAD proposed. Each functional has its own relaxations. Against measurements, the static permittivity of stress-free cells in r²SCAN+rVV10 had errors of −35 to +15% (9 values) in AlN and its alloys."], "members": [{"member": "Hf", "r²SCAN+rVV10": 13.65, "r²SCAN": 13.65, "PBEsol": 14.61, "LDA": 14.42}, {"member": "Zr", "r²SCAN+rVV10": 13.81, "r²SCAN": 13.81, "PBEsol": 14.8, "LDA": 14.58}, {"member": "Si", "r²SCAN+rVV10": 11.52, "r²SCAN": 11.5, "PBEsol": 12.24, "LDA": 12.03}], "agreement": {"margin": 0.05, "all methods": {"on_each_member's_sign": {"agree": 3, "disagree": 0}, "on_each_pair's_order": {"agree": 3, "disagree": 0}}, "r²SCAN against r²SCAN+rVV10": {"on_each_member's_sign": {"agree": 3, "disagree": 0}, "on_each_pair's_order": {"agree": 3, "disagree": 0}, "mean_difference": -0.00667, "mean_absolute_difference_as_percent_of_the_mean_size": 0.1, "mean_absolute_difference_in_changes_between_members_as_percent_of_their_mean_size": 0.9}, "PBEsol against r²SCAN+rVV10": {"on_each_member's_sign": {"agree": 3, "disagree": 0}, "on_each_pair's_order": {"agree": 3, "disagree": 0}, "mean_difference": 0.89, "mean_absolute_difference_as_percent_of_the_mean_size": 6.8, "mean_absolute_difference_in_changes_between_members_as_percent_of_their_mean_size": 11.8}, "LDA against r²SCAN+rVV10": {"on_each_member's_sign": {"agree": 3, "disagree": 0}, "on_each_pair's_order": {"agree": 3, "disagree": 0}, "mean_difference": 0.683, "mean_absolute_difference_as_percent_of_the_mean_size": 5.3, "mean_absolute_difference_in_changes_between_members_as_percent_of_their_mean_size": 11.4}}}, {"quantity": "the wurtzite phase's e33, in C/m²", "methods_and_checks": ["DFT, for one domain at 0 K, from structures that the learned potential PET-MAD proposed. Each functional has its own relaxations. Against measurements, the constants e of stress-free cells in r²SCAN+rVV10 had errors of −13 to +24% (14 values) in AlN and its alloys."], "members": [{"member": "Hf", "r²SCAN+rVV10": 2.25, "r²SCAN": 2.14, "PBEsol": 2.39, "LDA": 2.54}, {"member": "Zr", "r²SCAN+rVV10": 2.25, "r²SCAN": 2.14, "PBEsol": 2.4, "LDA": 2.55}, {"member": "Si", "r²SCAN+rVV10": 1.69, "r²SCAN": 1.61, "PBEsol": 1.75, "LDA": 1.86}], "agreement": {"margin": 0.015, "all methods": {"on_each_member's_sign": {"agree": 3, "disagree": 0}, "on_each_pair's_order": {"agree": 2, "disagree": 0, "too_close_to_tell": 1}}, "r²SCAN against r²SCAN+rVV10": {"on_each_member's_sign": {"agree": 3, "disagree": 0}, "on_each_pair's_order": {"agree": 2, "disagree": 0, "too_close_to_tell": 1}, "mean_difference": -0.1, "mean_absolute_difference_as_percent_of_the_mean_size": 4.8, "mean_absolute_difference_in_changes_between_members_as_percent_of_their_mean_size": 5.4}, "PBEsol against r²SCAN+rVV10": {"on_each_member's_sign": {"agree": 3, "disagree": 0}, "on_each_pair's_order": {"agree": 2, "disagree": 0, "too_close_to_tell": 1}, "mean_difference": 0.117, "mean_absolute_difference_as_percent_of_the_mean_size": 5.7, "mean_absolute_difference_in_changes_between_members_as_percent_of_their_mean_size": 16.1}, "LDA against r²SCAN+rVV10": {"on_each_member's_sign": {"agree": 3, "disagree": 0}, "on_each_pair's_order": {"agree": 2, "disagree": 0, "too_close_to_tell": 1}, "mean_difference": 0.253, "mean_absolute_difference_as_percent_of_the_mean_size": 12.3, "mean_absolute_difference_in_changes_between_members_as_percent_of_their_mean_size": 23.2}}}, {"quantity": "the wurtzite phase's d33 with its plane clamped, in pm/V", "methods_and_checks": ["DFT, for one domain at 0 K, from structures that the learned potential PET-MAD proposed. Each functional has its own relaxations. Against measurements, the constants d of stress-free cells in r²SCAN+rVV10 had errors of −22 to +28% (9 values) in AlN and its alloys."], "members": [{"member": "Hf", "r²SCAN+rVV10": 9.12, "r²SCAN": 8.63, "PBEsol": 10.82, "LDA": 11.09}, {"member": "Zr", "r²SCAN+rVV10": 9.14, "r²SCAN": 8.66, "PBEsol": 10.88, "LDA": 11.13}, {"member": "Si", "r²SCAN+rVV10": 5.82, "r²SCAN": 5.51, "PBEsol": 6.6, "LDA": 6.8}], "agreement": {"margin": 0.05, "all methods": {"on_each_member's_sign": {"agree": 3, "disagree": 0}, "on_each_pair's_order": {"agree": 2, "disagree": 0, "too_close_to_tell": 1}}, "r²SCAN against r²SCAN+rVV10": {"on_each_member's_sign": {"agree": 3, "disagree": 0}, "on_each_pair's_order": {"agree": 2, "disagree": 0, "too_close_to_tell": 1}, "mean_difference": -0.427, "mean_absolute_difference_as_percent_of_the_mean_size": 5.3, "mean_absolute_difference_in_changes_between_members_as_percent_of_their_mean_size": 5.4}, "PBEsol against r²SCAN+rVV10": {"on_each_member's_sign": {"agree": 3, "disagree": 0}, "on_each_pair's_order": {"agree": 2, "disagree": 0, "too_close_to_tell": 1}, "mean_difference": 1.41, "mean_absolute_difference_as_percent_of_the_mean_size": 17.5, "mean_absolute_difference_in_changes_between_members_as_percent_of_their_mean_size": 28.9}, "LDA against r²SCAN+rVV10": {"on_each_member's_sign": {"agree": 3, "disagree": 0}, "on_each_pair's_order": {"agree": 2, "disagree": 0, "too_close_to_tell": 1}, "mean_difference": 1.65, "mean_absolute_difference_as_percent_of_the_mean_size": 20.5, "mean_absolute_difference_in_changes_between_members_as_percent_of_their_mean_size": 30.4}}}, {"quantity": "the wurtzite phase's thickness coupling kt², in %", "methods_and_checks": ["DFT, for one domain at 0 K, from structures that the learned potential PET-MAD proposed. Each functional has its own relaxations. Against measurements, the coupling of stress-free cells in r²SCAN+rVV10 had errors of −4 to +94% (7 values) in AlN and its alloys."], "members": [{"member": "Hf", "r²SCAN+rVV10": 14.5, "r²SCAN": 13.3, "PBEsol": 16.7, "LDA": 18.1}, {"member": "Zr", "r²SCAN+rVV10": 14.4, "r²SCAN": 13.2, "PBEsol": 16.6, "LDA": 18.0}, {"member": "Si", "r²SCAN+rVV10": 8.8, "r²SCAN": 8.0, "PBEsol": 9.6, "LDA": 10.6}], "agreement": {"margin": 0.15, "all methods": {"on_each_member's_sign": {"agree": 3, "disagree": 0}, "on_each_pair's_order": {"agree": 2, "disagree": 0, "too_close_to_tell": 1}}, "r²SCAN against r²SCAN+rVV10": {"on_each_member's_sign": {"agree": 3, "disagree": 0}, "on_each_pair's_order": {"agree": 2, "disagree": 0, "too_close_to_tell": 1}, "mean_difference": -1.07, "mean_absolute_difference_as_percent_of_the_mean_size": 8.5, "mean_absolute_difference_in_changes_between_members_as_percent_of_their_mean_size": 7.0}, "PBEsol against r²SCAN+rVV10": {"on_each_member's_sign": {"agree": 3, "disagree": 0}, "on_each_pair's_order": {"agree": 2, "disagree": 0, "too_close_to_tell": 1}, "mean_difference": 1.73, "mean_absolute_difference_as_percent_of_the_mean_size": 13.8, "mean_absolute_difference_in_changes_between_members_as_percent_of_their_mean_size": 24.6}, "LDA against r²SCAN+rVV10": {"on_each_member's_sign": {"agree": 3, "disagree": 0}, "on_each_pair's_order": {"agree": 2, "disagree": 0, "too_close_to_tell": 1}, "mean_difference": 3.0, "mean_absolute_difference_as_percent_of_the_mean_size": 23.9, "mean_absolute_difference_in_changes_between_members_as_percent_of_their_mean_size": 31.6}}}, {"quantity": "the wurtzite phase's C33, in GPa", "methods_and_checks": ["DFT, for one domain at 0 K, from structures that the learned potential PET-MAD proposed. Each functional has its own relaxations. Against measurements, the stiffness of stress-free cells in r²SCAN+rVV10 had errors of −16 to +14% (19 values) in AlN and its alloys."], "members": [{"member": "Hf", "r²SCAN+rVV10": 247.0, "r²SCAN": 248.0, "PBEsol": 221.0, "LDA": 229.0}, {"member": "Zr", "r²SCAN+rVV10": 246.0, "r²SCAN": 247.0, "PBEsol": 220.0, "LDA": 229.0}, {"member": "Si", "r²SCAN+rVV10": 290.0, "r²SCAN": 292.0, "PBEsol": 266.0, "LDA": 274.0}], "agreement": {"margin": 1.5, "all methods": {"on_each_member's_sign": {"agree": 3, "disagree": 0}, "on_each_pair's_order": {"agree": 2, "disagree": 0, "too_close_to_tell": 1}}, "r²SCAN against r²SCAN+rVV10": {"on_each_member's_sign": {"agree": 3, "disagree": 0}, "on_each_pair's_order": {"agree": 2, "disagree": 0, "too_close_to_tell": 1}, "mean_difference": 1.33, "mean_absolute_difference_as_percent_of_the_mean_size": 0.5, "mean_absolute_difference_in_changes_between_members_as_percent_of_their_mean_size": 2.3}, "PBEsol against r²SCAN+rVV10": {"on_each_member's_sign": {"agree": 3, "disagree": 0}, "on_each_pair's_order": {"agree": 2, "disagree": 0, "too_close_to_tell": 1}, "mean_difference": -25.3, "mean_absolute_difference_as_percent_of_the_mean_size": 9.7, "mean_absolute_difference_in_changes_between_members_as_percent_of_their_mean_size": 4.5}, "LDA against r²SCAN+rVV10": {"on_each_member's_sign": {"agree": 3, "disagree": 0}, "on_each_pair's_order": {"agree": 2, "disagree": 0, "too_close_to_tell": 1}, "mean_difference": -17.0, "mean_absolute_difference_as_percent_of_the_mean_size": 6.5, "mean_absolute_difference_in_changes_between_members_as_percent_of_their_mean_size": 4.5}}}]}